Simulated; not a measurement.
{"formula": "Sr2InSn", "space_group": "Fm-3m", "property": "relaxed structure and formation energy", "method": {"name": "r²SCAN", "program": "dft", "known_error": "On alloys and other crystals with few anions or none in our tests, it missed measured formation enthalpies by 0.05 eV per atom and volumes by 1.5% on average. Its competing phases and elements may have used any of our builds. Put on one zero, their energies agreed within 0.13 meV per atom in nine of ten, but about one magnetic run in fifty ended in another state."}, "notes": ["A learned potential took the relaxation's first steps, and DFT finished it. No distortion of lower symmetry was looked for, except any that an order of spins or orbitals brings, so the crystal may be unstable against one.", "The values with spin–orbit coupling rest on a further run, with no atom moved. All the others leave it out.", "The hull is built from a list of measured and predicted phases of these elements, in the same method. Most of those were relaxed by a learned potential and then loosely by DFT, which in a few left the potential's cell as it was.", "The states at the Fermi level are averaged over about 0.1 eV.", "The formation energy is relative to fcc Sr (ferromagnetic in r²SCAN, unlike the real metal; the moments lower that metal by about 8 meV per Sr atom), tetragonal In and grey Sn.", "r²SCAN puts grey tin, the reference for Sn, about 0.1 eV per atom too far below white tin, the metal (against the real difference in Mehl et al., arXiv:2010.07168). So a metal's formation energy can be about 0.1 eV too high for each Sn atom, as our fit to measured intermetallics also finds, with a wide scatter. That changes its energy above the hull only where elemental Sn is a competing phase."], "caution": "Some of these results are doubtful; see the notes after them.", "structure": {"cell": {"a": 8.098}, "sites": [["Sr", "8c", 0.25, 0.25, 0.25], ["In", "4a", 0, 0, 0], ["Sn", "4b", 0.5, 0.5, 0.5]], "relaxed_in": "r²SCAN", "before_relaxation": {"source": "a calculated one from the Alexandria database", "space_group": "Fm-3m", "cell": {"a": 8.12}, "sites": [["Sr", "8c", 0.25, 0.25, 0.25], ["In", "4a", 0, 0, 0], ["Sn", "4b", 0.5, 0.5, 0.5]]}}, "values": {"formation_energy_eV_per_atom": -0.601, "energy_above_hull_meV_per_atom": 116, "cohesive_energy_eV_per_atom": 2.91, "band_gap_eV": 0.0, "states_at_fermi_level_per_eV_per_atom": 0.64, "unenhanced_sommerfeld_coefficient_mJ_per_K2_per_mol_of_atoms": 1.5, "density_g_per_cm3": 5.11, "volume_Å3_per_atom": 33.2, "magnetic_order": "none", "formation_energy_with_spin_orbit_eV_per_atom": -0.604, "band_gap_with_spin_orbit_eV": 0.0, "states_at_fermi_level_with_spin_orbit_per_eV_per_atom": 0.63, "dimensions_of_bonding": 3, "is_polar": false, "nearest_neighbours_Å": {"Sr–In": 3.51, "Sr–Sn": 3.51}, "neighbours": {"Sr": "4 Sn at 3.51 Å, 4 In at 3.51 Å and 6 Sr at 4.05 Å", "In": "8 Sr at 3.51 Å [cube]", "Sn": "8 Sr at 3.51 Å [cube]"}, "lowest_mixture_of_other_formulas": [{"formula": "Sr4InSn3", "space_group": "Pmm2", "share_of_atoms": 0.4, "formation_energy_eV_per_atom": -0.761, "structure_is_by_analogy": true}, {"formula": "SrIn2", "space_group": "P6_3/mmc", "share_of_atoms": 0.3, "formation_energy_eV_per_atom": -0.621, "structure_is_from": "the Materials Project"}, {"formula": "Sr2Sn", "space_group": "Pnma", "share_of_atoms": 0.3, "formation_energy_eV_per_atom": -0.753, "structure_is_from": "the Materials Project"}], "energy_above_that_mixture_meV_per_atom": 116}, "notes_on_the_results": {"notes": ["Another structure of this formula, one from Alexandria in space group P2_1/m, lies 105 meV per atom below the crystal. That structure has a formation energy of −0.706 eV per atom and 35.6 Å³ per atom, and is listed with 8 atoms in its primitive cell. On its own mesh of k-points, that structure's gap is zero in r²SCAN.", "No lower state came from starting with parallel or opposed spins."]}, "run_times": {"relaxation_and_ground_state": ["The learned potential PET-MAD, first guess at the structure, which DFT may not use (4 atoms): 9 s on 4 vCPUs (AMD EPYC).", "r²SCAN single point, 6 runs: from 3 s (4 atoms, 4×4×4 k-mesh, spin-polarised) to 6 s (8 atoms, 108 k-points, spin-polarised, light settings) on 4 vCPUs (AMD EPYC), summing to 22 s.", "r²SCAN relaxation, 2 runs (4 atoms): 4 s (7×7×7 k-mesh, 4 steps) and 6 s (12×12×12 k-mesh, 3 steps) on 4 vCPUs (AMD EPYC).", "r²SCAN single point with band energies (4 atoms, 7×7×7 k-mesh, bands at 72 k-points): 4 s on 4 vCPUs (AMD EPYC).", "r²SCAN single point with density of states (4 atoms, 1,024 k-points): 5 s on 4 vCPUs (AMD EPYC).", "r²SCAN+SOC single point with density of states (4 atoms, 1,024 k-points): 30 s on 16 vCPUs (Intel Xeon).", "Together these used 11 vCPU-minutes."]}}